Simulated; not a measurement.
{"formula": "Sc3Cu2Al", "space_group": "P4/mmm", "property": "vacancy", "of": {"defect": "Sc vacancy", "site": ["Sc", "2g", 0, 0, 0.319], "charge": 0}, "method": {"name": "r²SCAN supercell, relaxed in a fixed cell", "program": "dft", "known_error": "In 25 pure metals the vacancy's energy was 0.3 eV from the measured one on average and up to 1.1 eV off; no alloy or metallic compound was checked, and of magnetic compounds only two oxides, whose O vacancies were 0.3 and 0.9 eV too high."}, "notes": ["It is in a supercell of 54 atoms that repeats every 9.8 Å.", "In the compound the chemical potential of Sc is at most its element's, and wherever it is lower, the vacancy costs less by as much.", "An element's sites are numbered in the order in which the structure lists them."], "values": {"formation_energy_with_its_atom_put_in_its_element_eV": 2.13, "the_same_with_no_atom_moved_eV": 2.57, "element_as": "hcp Sc (space group P6_3/mmc, ferromagnetic in r²SCAN, unlike the real metal; the moments lower that metal by about 40 meV per Sc atom)", "change_of_net_moment_muB": 0.0}, "structure": {"cell": {"a": 3.263, "c": 10.018}, "sites": [["Sc", "1a", 0, 0, 0], ["Sc", "2g", 0, 0, 0.319], ["Cu", "2h", 0.5, 0.5, 0.1664], ["Al", "1d", 0.5, 0.5, 0.5]], "relaxed_in": "r²SCAN", "starting_structure": "a calculated one from the Alexandria database"}, "ground_state": {"method": "r²SCAN", "program": "dft", "energy_above_hull_meV_per_atom": 6, "magnetic_order": "none"}, "notes_on_the_results": {"notes": ["Of the sites that DFT relaxed, the cheapest is Sc2.", "Relaxing moves the nearest atoms: 4 Cu by 0.30 Å outwards; 4 Al by 0.22 Å inwards; 5 Sc by 0.08 to 0.41 Å inwards.", "A learned potential (PET-OMat) gave DFT its first guesses, and found no other low minimum by pushing the atoms around this vacancy. From the undistorted crystal, DFT reached the same energy. Also relaxed: Sc1, 0.04 eV higher (its largest move is Sc's 0.65 Å and its shortest new contact is Al–Al at 2.82 Å)."]}, "run_times": {"this_property": ["The learned potential PET-OMat, relaxations of a supercell with a vacancy (53 atoms, 2 defect positions): 52 s on 16 vCPUs (AMD EPYC).", "r²SCAN relaxation in a fixed cell, 5 runs (3×3×3 k-mesh): from 33 s to 49 s (both of those: 53 atoms, 6 steps) on 16 vCPUs (AMD EPYC), summing to 3.4 min.", "r²SCAN single point, 12 runs (53 atoms): from 16 s (3×3×3 k-mesh) to 66 s (150 k-points) on 16 vCPUs (AMD EPYC), summing to 8.0 min.", "r²SCAN single point, 2 runs (6 atoms): 6 s (243 k-points) and 13 s (1,350 k-points) on 4 vCPUs (AMD EPYC).", "Together these used 3.3 vCPU-hours.", "Its runs, timed or not, include those on the perfect crystal, but not any shared ones behind its element's energy."]}}